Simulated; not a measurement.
{"formula": "Y2MnSnO6", "space_group": "R3", "property": "Bader charges", "method": {"name": "r²SCAN+U (U = 1.7 eV on Mn), with Bader's analysis of the density", "program": "our DFT code", "known_error": "In our tests on over 100 crystals, our DFT code's and VASP's mean charges of an element differed by 0.01 e in the median, and by about 0.3 e at most, in perchlorates, where our DFT code's match a calculation with all the electrons."}, "notes": ["A Bader charge is not an oxidation state: in a salt it's usually smaller, and in an alloy it also counts how the atoms share the space.", "Our own script averages the atoms' charges, and gives any maximum of the density on a bond between two like atoms of a non-metal or metalloid to those atoms.", "The values leave out spin–orbit coupling.", "The remaining notes are on the crystal's structure and ground state.", "In our tests on oxides of divalent Mn or Ni, the gap in r²SCAN with a U was mostly too narrow, by up to 1.8 eV.", "r²SCAN+U can choose the wrong magnetic order, or give one to a crystal that really has none."], "structure": {"cell": {"a": 5.591, "c": 14.542}, "sites": [["Y", "3a", 0, 0, 0], ["Y", "3a", 0, 0, 0.4978], ["Mn", "3a", 0, 0, 0.2219], ["Sn", "3a", 0, 0, 0.7125], ["O", "9b", 0.05, 0.3446, 0.7791], ["O", "9b", 0.0592, 0.689, 0.283]], "relaxed_in": "r²SCAN+U (U = 1.7 eV on Mn)", "starting_structure": "a calculated one from the Alexandria database"}, "values": {"mean_charges_e": {"Y": 2.24, "Mn": 1.52, "Sn": 2.5, "O": -1.42}, "mean_basin_volumes_Å3": {"Y": 12.8, "Mn": 10.4, "Sn": 10.2, "O": 14.2}}, "ground_state": {"method": "r²SCAN+U", "program": "our DFT code", "energy_above_hull_meV_per_atom": 59, "magnetic_order": "antiferromagnetic"}, "run_times": {"this_property": ["Our DFT code, r²SCAN+U single point with Bader charges (20 atoms, 162 k-points, spin-polarised): 87 s on 16 vCPUs (AMD EPYC)."]}}